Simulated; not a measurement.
{"formula": "CaCuN", "space_group": "P4_2/mmc", "property": "point defect", "of": {"defect": "Co on Cu's site"}, "method": {"name": "HSE06 supercell at one k-point, with the atoms held where r²SCAN left them after a search in PBEsol, and corrected for its size", "program": "VASP 6.6.1, with our DFT code for the band gap and the permittivities, and pydefect 0.10.1 for the correction", "known_error": "Twelve levels of V to Ni in five semiconductors, none an oxide or halide, lay 0.2 eV too near the valence band on average and up to 0.75."}, "notes": ["Charges from +4 to −2 were calculated, in a supercell of 48 atoms whose images lie 10.0 Å apart. There, at one mean-value k-point, away from Γ, VASP relaxed 33 defect structures with PBEsol, and then, with r²SCAN, the best at each charge that the defect held. A relaxation stops, often at its first step in the second functional, once it is predicted to gain under 4 meV more in the first or 8 meV in the second, and that gain is counted. One that runs out of steps may have up to 50 meV left. The size correction (after Kumagai and Oba) uses a static permittivity of 12.2 to 17.6 by axis, from our DFT code's perturbation theory with r²SCAN. That functional gives this crystal a direct gap of only 0.51 eV, so the permittivity is a rough one, from a coarse k-mesh that avoids the points of high symmetry.", "VASP then ran HSE06 on four of the defect's structures and on the perfect cell, with the atoms held. Those are the states that were stable in r²SCAN or might become so, with any other spin that lay lowest in PBEsol but that neither of the two could hold, and the hybrid hasn't tested any other charge. The valence-band top is the perfect cell's highest level, moved by r²SCAN's step from its k-point to the true top, and the gap of 1.4 eV is HSE06's by our DFT code.", "Where Co has a partly filled d or f shell, its levels are less sure, since its structures and spins come from semilocal functionals, and a hybrid too can misplace such a shell.", "Only the nearest neighbours are listed, so longer bonds may be left out."], "caution": "The crystal's structure or ground state is in some doubt; see the notes after the results.", "structure": {"cell": {"a": 3.667, "c": 6.755}, "sites": [["Ca", "2e", 0, 0, 0.25], ["Cu", "2b", 0.5, 0.5, 0], ["N", "2c", 0, 0.5, 0]], "relaxed_in": "r²SCAN", "starting_structure": "a calculated one from the Alexandria database"}, "values": {"host_band_gap_eV": 1.38, "stable_charges": [1, 0], "transition_levels": [{"charges": "+1/0", "above_valence_band_eV": 0.43, "below_conduction_band_eV": 0.96}]}, "ground_state": {"method": "r²SCAN", "program": "our DFT code", "energy_above_hull_meV_per_atom": 0, "magnetic_order": "none"}, "notes_on_the_results": {"notes": ["As the Fermi level rises through the gap, the defect's charge goes from +1 to 0. (+1/0) lies 0.43 eV above the valence-band top and 0.96 eV below the conduction-band bottom. No negative state was found to be stable in the gap.", "Counting from the valence-band top, the study from r²SCAN's energies, in the same gap, has (+1/0) at 0.55 eV.", "At a charge of +1, with three unpaired electrons and 81% of the atoms' spin on one Co, it has 2 N at 1.78 Å, where Cu had 2 N at 1.83 Å. At a charge of 0, with two unpaired electrons and 90% of the atoms' spin on one Co, it has 2 N at 1.80 Å, where Cu had 2 N at 1.83 Å.", "The remaining notes are on the crystal's structure and ground state.", "In r²SCAN, a gap as narrow as this crystal's is often half the real one, or less."]}, "run_times": {"this_property": ["Our DFT code, r²SCAN single point (6 atoms, 100 k-points): 5 s on 4 vCPUs (Intel Xeon).", "Our DFT code, HSE06 single point with band energies (6 atoms, 216 k-points, bands at 2 k-points): 54 s on 16 vCPUs (Intel Xeon).", "Our DFT code, r²SCAN single point with band energies (6 atoms, 216 k-points, bands at 4 k-points): 5 s on 4 vCPUs (Intel Xeon).", "Our DFT code, r²SCAN DFPT permittivity and Born charges with their ground state (6 atoms, 108 k-points): 2.1 min on 4 vCPUs (Intel Xeon).", "Our DFT code, r²SCAN DFPT Γ-point phonons with their ground state (6 atoms, 108 k-points): 4.4 min on 4 vCPUs (Intel Xeon).", "pydefect, finite-size charge corrections, 36 runs: 1 to 4 s each on 4 vCPUs, summing to 83 s.", "Its runs, timed or not, include those on the perfect crystal, and the semilocal search for the defect's structures."]}}